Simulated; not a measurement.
{"formula": "Ca2Ir2Cu", "space_group": "Immm", "property": "optical response and colour of a metal", "method": {"name": "r²SCAN", "program": "dft", "known_error": "In our tests on 21 metals, its reflectance near 633 nm missed the measured one by 4 percentage points in the median, but by 19 to 28 in copper, TiN and AuAl₂, and in an earlier test by 38 in VN."}, "notes": ["The spectrum is that of independent particles, without local fields or spin–orbit coupling. The free electrons' damping isn't calculated, but taken as 0.1 eV. The transitions between bands are smeared by 0.1 eV, and their lifetimes, which would smooth peaks and dips, are left out.", "A reflectance is a flat surface's at normal incidence, and the colour is that of its mirror reflection in daylight. They and ε are means over polarisations. The film is free-standing and has that mean ε, and the sunlight is AM1.5G. The sphere is far smaller than the wavelength, and a value for a range is a mean over photon energy. The dip is the lowest clear local minimum from 390 to 750 nm, and its place is only rough.", "r²SCAN puts the filled d bands of Cu too high, so any transitions from them begin too low, in a true metal by some tenths of an eV.", "The lowest plasmon is taken as the first energy at which ε₁ rises through zero with an ε₂ under 2, or under 5 if that zero is sharp. The strongest peak of energy loss can lie far higher. Over 8 eV ε₁ often grazes zero, so the plasmon can be many eV wide, and another zero could have counted. Its energy hasn't been tested against measurement."], "structure": {"cell": {"a": 4.446, "b": 5.031, "c": 8.973}, "sites": [["Ca", "4i", 0, 0, 0.3075], ["Ir", "4g", 0, 0.2561, 0], ["Cu", "2b", 0, 0.5, 0.5]], "relaxed_in": "r²SCAN", "starting_structure": "a calculated one from the Alexandria database"}, "values": {"unscreened_plasma_energy_of_free_electrons_eV": 4.5, "least_unscreened_plasma_energy_over_polarisations_eV": 2.05, "polarisation_of_plasmon_and_onset": "along b", "lowest_plasmon_eV": 8.99, "interband_onset_eV": null, "reflectance_percent": {"450 nm": 45, "550 nm": 43, "633 nm": 46, "650 nm": 48}, "permittivity_at_633_nm": {"ε1": -0.75, "ε2": 9.5}, "dip_in_reflectance": {"wavelength_nm": 580, "reflectance_percent": 41}, "interband_ε2": {"0.5 eV": 34, "0.75 eV": 27, "1 eV": 20, "1.25 eV": 24, "1.5 eV": 18, "2 eV": 9.1, "3 eV": 11, "5 eV": 6.2}, "plasmonic_quality_−ε1/ε2_at_633_nm": 0.08, "colour_CIELAB": {"L*": 72, "a*": 1, "b*": -2, "C*": 2}, "sunlight_absorbed_by_an_opaque_piece_percent": 48, "daylight_through_a_10_nm_film_percent": 38, "width_of_hyperbolic_range_eV": 0.25, "absorption_of_a_small_sphere_in_water_um2_per_um3": {"400 to 700 nm": 14, "700 to 1350 nm": 5.0}, "mean_interband_ε2_from_800_to_2500_nm": 24}, "ground_state": {"method": "r²SCAN", "program": "dft", "energy_above_hull_meV_per_atom": 1, "magnetic_order": "none"}, "notes_on_the_results": {"notes": ["The free electrons' plasma energy is 4.50 eV (2.6 along a, 7.1 along b and 2.0 along c). The plasmon is given for light polarised along b, where the crystal conducts best. With the transitions between bands, the lowest plasmon lies at 8.99 eV, where that polarisation's ε₁ rises through zero and ε₂, with the free electrons' part, is 1.3.", "Up to 8 eV, the mean ε₂ of the transitions between bands has a local peak of 12 at 3.4 eV. For light polarised along b, the ε₂ of the transitions between bands is already over 1 at 0.3 eV, the lowest energy that is looked at, so no onset is given. A clear window, in which it stays under 1 just above the plasmon, is looked for only where the plasmon lies under 5 eV.", "At 633 nm, by axis, ε is −2.8 + 12i along a, −7.6 + 13i along b and 8.1 + 4.0i along c. Depending on the polarisation, it reflects 50% along a, 61% along b and 26% along c, a contrast of 35 points.", "The absorption of a small sphere of it in water has no strong, clear peak between 0.5 and 5 eV, but rises to 81 μm² per μm³ by 5 eV. The sphere's plasmon needs ε₁ near −3.5 and a small ε₂.", "From 0.96 eV to 1.21 eV the crystal is hyperbolic: ε₁ is negative for one polarisation and positive for another, and in both larger in size than ε₂. The loss matters least at 1.08 eV, where ε is 14 + 36i along a, −34 + 26i along b and 7.6 + 6.9i along c. Its lower end is set by the positive ε₁, and just beyond it ε is 6.7 + 6.8i along c. Its upper end is set by the negative ε₁, and just beyond it ε is −24 + 24i along b."]}, "run_times": {"this_property": ["r²SCAN single point with independent-particle optics (5 atoms, 600 k-points, 50 empty bands, k·p interpolation between the k-points): 20 min on 4 vCPUs (AMD EPYC)."]}}